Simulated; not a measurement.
{"formula": "W18O49", "space_group": "P2/m", "property": "relaxed structure and ground state", "method": {"name": "vdW-DF3-opt2", "program": "VASP 6.6.1", "in_general": "The crystal is relaxed with density functional theory in VASP, a plane-wave PAW code, using vdW-DF3-opt2, a nonlocal van der Waals functional, with spin. DFT starts from a learned potential's guess (PET-MAD or PET-OMat) where that lies near the starting structure, and from the starting structure too where the guess goes far. A few collinear magnetic orders are tried wherever a moment survives, and the relaxation keeps the starting symmetry unless such an order lowers it. All this is at 0 K, for perfectly ordered crystals, without zero-point energy, spin–orbit coupling or a Hubbard U. VASP gives the energies, forces and stresses, and our own optimiser moves the atoms and the cell, with the stress corrected for the finite cutoff.", "caveats": ["This is the oxide that is also written WO₂.₇₂."]}, "values": {"volume_Å3_per_atom": 13.31, "density_g_per_cm3": 7.62, "formation_energy_eV_per_atom": -2.307, "band_gap_eV": 0.0, "magnetic_order": "none"}, "structure": {"cell": {"a": 14.093, "b": 3.801, "c": 17.774, "beta": 110.57}, "sites": [["W", "2m", 0.0247, 0, 0.7762], ["W", "2m", 0.0709, 0, 0.5726], ["W", "2m", 0.1247, 0, 0.0862], ["W", "2m", 0.1997, 0, 0.4137], ["W", "2m", 0.246, 0, 0.7556], ["W", "2m", 0.2849, 0, 0.9525], ["W", "2m", 0.3525, 0, 0.2789], ["W", "2m", 0.3681, 0, 0.6275], ["W", "2m", 0.4943, 0, 0.8582], ["O", "1a", 0, 0, 0], ["O", "2m", 0.035, 0, 0.1489], ["O", "2m", 0.0838, 0, 0.4627], ["O", "2m", 0.0918, 0, 0.3122], ["O", "2m", 0.097, 0, 0.6934], ["O", "2m", 0.1754, 0, 0.8407], ["O", "2m", 0.2065, 0, 0.0157], ["O", "2m", 0.2339, 0, 0.1876], ["O", "2m", 0.2248, 0, 0.6358], ["O", "2m", 0.2906, 0, 0.3581], ["O", "2m", 0.3039, 0, 0.5175], ["O", "2m", 0.355, 0, 0.8685], ["O", "2m", 0.3825, 0, 0.7447], ["O", "2m", 0.4177, 0, 0.1942], ["O", "2m", 0.4129, 0, 0.0349], ["O", "2m", 0.4949, 0, 0.3527], ["O", "2n", 0.033, 0.5, 0.7773], ["O", "2n", 0.0731, 0.5, 0.5755], ["O", "2n", 0.1276, 0.5, 0.0862], ["O", "2n", 0.1961, 0.5, 0.4167], ["O", "2n", 0.2459, 0.5, 0.7566], ["O", "2n", 0.2845, 0.5, 0.9481], ["O", "2n", 0.3567, 0.5, 0.2806], ["O", "2n", 0.3654, 0.5, 0.6302], ["O", "2n", 0.487, 0.5, 0.8603]], "relaxed_in": "vdW-DF3-opt2", "starting_structure": "a calculated one from the Materials Project", "before_relaxation": {"space_group": "P2/m", "cell": {"a": 14.199, "b": 3.859, "c": 18.287, "beta": 109.71}, "sites": [["W", "2m", 0.0254, 0, 0.7766], ["W", "2m", 0.083, 0, 0.5834], ["W", "2m", 0.1252, 0, 0.0849], ["W", "2m", 0.1921, 0, 0.4176], ["W", "2m", 0.2537, 0, 0.7605], ["W", "2m", 0.2865, 0, 0.9506], ["W", "2m", 0.3449, 0, 0.2797], ["W", "2m", 0.3725, 0, 0.6277], ["W", "2m", 0.4998, 0, 0.8568], ["O", "1a", 0, 0, 0], ["O", "2m", 0.0289, 0, 0.146], ["O", "2m", 0.0738, 0, 0.4687], ["O", "2m", 0.0862, 0, 0.312], ["O", "2m", 0.105, 0, 0.6998], ["O", "2m", 0.1756, 0, 0.8413], ["O", "2m", 0.2067, 0, 0.0231], ["O", "2m", 0.2267, 0, 0.1898], ["O", "2m", 0.2336, 0, 0.6398], ["O", "2m", 0.2896, 0, 0.3589], ["O", "2m", 0.3081, 0, 0.5215], ["O", "2m", 0.3619, 0, 0.8711], ["O", "2m", 0.3891, 0, 0.7455], ["O", "2m", 0.4115, 0, 0.1961], ["O", "2m", 0.4145, 0, 0.0414], ["O", "2m", 0.4882, 0, 0.3512], ["O", "2n", 0.0338, 0.5, 0.7772], ["O", "2n", 0.0812, 0.5, 0.5835], ["O", "2n", 0.1251, 0.5, 0.0878], ["O", "2n", 0.1899, 0.5, 0.4208], ["O", "2n", 0.2527, 0.5, 0.7606], ["O", "2n", 0.2853, 0.5, 0.9495], ["O", "2n", 0.3498, 0.5, 0.2793], ["O", "2n", 0.3721, 0.5, 0.6322], ["O", "2n", 0.4906, 0.5, 0.8563]]}}, "measured": ["Measured at an unlisted temperature: a = 14.028 Å, b = 3.783 Å, c = 17.704 Å and β = 110.59° (Lamire et al., Revue de Chimie Minerale 24, 369, 1987; COD 1001678). The relaxed volume is 1.4% larger. In the measured cell, the relaxed fractional coordinates put every atom within 0.05 Å of its measured place."], "notes_on_the_results": {"notes": ["Relaxed W₁₈O₄₉: space group P2/m, 67 atoms in the primitive cell, 13.31 Å³ per atom, 7.62 g/cm³", "Neighbours: W1, W3, W4, W6, W7, W8 and W9 have 6 O at 1.79 to 2.10 Å [WO₆ octahedron, uneven bonds, angles 70 to 107°]. W2 has 6 O at 1.90 to 2.06 Å and 1 W at 2.65 Å [WO₆ octahedron, angles 70 to 99°]. W5 has 7 O at 1.90 to 2.08 Å [WO₇ pentagonal bipyramid]. O1, O2, O4, O7, O8, O10, O11, O15, O17, O18, O19, O20, O21, O22, O23, O24 and O25 have 2 W at 1.81 to 1.98 Å (157 to 180° apart). O3, O5, O6, O9 and O12 have 3 W at 2.00 to 2.10 Å. O13 has 3 W (1 at 2.00, 1 at 2.02 and 1 at 2.08 Å). O14 has 2 W at 1.79 and 2.02 Å (165° apart). O16 has 2 W at 1.84 and 1.97 Å (152° apart).", "DFT ends in this structure both from the starting structure and from a learned potential's guess.", "Formation energy: −2.307 eV per atom, from bcc W (space group Im-3m) and O₂ molecules.", "Magnetism: no moments. No lower state came from starting with parallel or opposed spins. A doubled cell would be over our limit of 80 atoms, and so spins that are one cell apart couldn't be opposed, as in W–W pairs at 3.80 Å. Moments that survive only when those are opposed would have been missed.", "Band gap (vdW-DF3-opt2): none, so it is a metal. Its Fermi level lies about 1.0 eV above a gap of about 0.7 eV, with 10 electrons between them for every 67 atoms. The density of states at the Fermi level, averaged over about 0.1 eV, is 0.19 per eV per atom."]}, "run_times": {"this_calculation": ["The learned potential PET-MAD, first guess at the structure, which DFT may not use (67 atoms): 29 s on 4 vCPUs (Intel Xeon).", "VASP, vdW-DF3-opt2 single point, 9 runs (67 atoms): from 6.8 min (21 k-points, light settings) to 70 min (21 k-points, spin-polarised, light settings) on 32 vCPUs, summing to 3.5 h.", "The learned potential PET-OMat, finite-difference Hessian to precondition DFT's relaxation, 3 runs (67 atoms): 29 to 38 s each on 4 vCPUs, summing to 97 s.", "VASP, vdW-DF3-opt2 relaxation, 3 runs (67 atoms): from 86 min (12 k-points, 9 steps) to 2.4 h (64 k-points, 6 steps) on 32 vCPUs, summing to 5.7 h.", "VASP, vdW-DF3-opt2 single point with band energies (67 atoms, 60 k-points, bands at 57 k-points): 68 min on 32 vCPUs (AMD EPYC).", "Together these used 333 vCPU-hours."]}}